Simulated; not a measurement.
{"material": "amorphous Al₃₄La₂₆Hf₂₅Lu₁₅ oxide", "family": "amorphous high-κ oxides", "design": {"base": "Al", "second": "Lu", "second_percent": 15, "third": "Hf", "third_percent": 25, "fourth": "La", "fourth_percent": 26, "nitrogen": 0}, "nominal_atomic_percent": {"Al": 12.95, "Hf": 9.52, "La": 9.9, "Lu": 5.71, "O": 61.9}, "method": "One cell of this glass, which learned potentials quenched from the melt and DFT then relaxed. One cell's values scatter about the glass's. Springs kept the hot anions from pairing. So fast a quench leaves more disorder than a real glass has, and the composition may really crystallise or unmix. VASP then calculated the cells in r²SCAN+rVV10 at one k-point, without spin. A cell counts as relaxed if no force is over 0.15 eV/Å. A learned potential proposes how the ions follow a strain or a field, and directions in which it slides are pinned. That can leave one cell's modulus a fifth too high. The moduli are Voigt's averages, an upper bound. Neighbours are counted within 1.32 times the cation's usual distance to its three nearest anions, and their means are over the cations. The mean bond length averages each kind of bond's median. The formation energy is from the elements' crystals and molecules, whose runs had their own cutoff and k-meshes, with no correction. The electrons' responses are plain r²SCAN's. The spectrum is of independent electrons on a finer mesh, with the empty bands raised by HSE06's shift. Tauc's line is fitted where α is 30,000 to 200,000 per cm, and no gap is given where it ends well below the cells' lowest transitions. The index is at 633 nm, from ε∞ in a finite field, with that spectrum's dispersion.", "check_against_measurements": {"summary": "Against measurements on dense films and bulk glasses of oxides and oxynitrides, this method's mean error, and its root-mean-square error in a change, were: density 1% low and 5% (45 cases); Young's modulus 18% low and 21% (29 cases); index 1% high and 3% (34 cases); dielectric constant κ 3% low and 37% (76 cases); Tauc gap 13% low and 23% (31 cases, and 1 with no value). Over amorphous materials of all sorts, they were 1% high and 2% for 50 bond lengths, and 1% high and 13% for 53 coordination numbers. No formation energy or thermal conductivity was compared.", "properties": {"density": {"bar": "met", "least_change_taken_as_resolved": "12%"}, "Young's modulus": {"bar": "missed, with an error in a change of 21% (23% among films), against a bar of 11% and 64% for predicting no change", "least_change_taken_as_resolved": "26%"}, "refractive index": {"bar": "missed, with an error in a change of 4.1% among films, against a bar of 3.5% and 19% for predicting no change", "least_change_taken_as_resolved": "7%"}, "dielectric constant κ": {"bar": "missed, with an error in a change of 37% (45% among films), against a bar of 15% and 90% for predicting no change", "least_change_taken_as_resolved": "57%"}, "Tauc gap": {"bar": "missed, with an error in a change of 23%, against a bar of 9% and 39% for predicting no change", "least_change_taken_as_resolved": "26%"}, "mean bond length": {"bar": "missed, with an error in a change of 2.7% among films, against a bar of 2% and 22% for predicting no change", "least_change_taken_as_resolved": "4%"}, "mean coordination number": {"bar": "missed, with an error in a change of 13% (15% among films), against a bar of 10% and 69% for predicting no change", "least_change_taken_as_resolved": "17%"}}}, "atoms_in_the_cell": {"Al": 13, "Hf": 9, "La": 10, "Lu": 7, "O": 63}, "density_g_per_cm3": 6.606, "youngs_modulus_gpa": 107.768, "mean_coordination": 5.615, "mean_bond_length_angstrom": 2.167, "formation_energy_ev_per_atom": -3.564, "static_dielectric_constant": 15.345, "refractive_index": 1.925, "tauc_gap_ev": 5.55, "bulk_modulus_gpa": 91.07, "shear_modulus_gpa": 41.361, "electronic_dielectric_constant": 3.612, "hse06_gap_between_levels_at_gamma_ev": 5.186, "failures": [], "structure_from_the_learned_potential": {"cubic_cell_side_angstrom": 11.207, "positions_angstrom": {"Al": [[2.481, 7.204, 4.762], [11.059, 9.242, 5.627], [10.457, 9.67, 8.535], [0.838, 2.08, 7.162], [7.196, 10.153, 0.184], [4.459, 4.515, 9.648], [1.821, 4.765, 3.254], [2.009, 10.355, 7.552], [0.837, 9.805, 3.189], [7.08, 1.738, 0.939], [6.263, 1.661, 9.668], [10.578, 4.52, 8.393], [5.597, 3.903, 4.411]], "Hf": [[1.02, 9.79, 0.165], [1.329, 4.523, 10.851], [1.081, 1.766, 1.276], [7.971, 8.484, 2.739], [8.313, 7.204, 7.542], [5.538, 1.54, 6.955], [7.413, 4.584, 10.215], [4.141, 9.932, 4.882], [3.056, 4.504, 6.557]], "La": [[5.262, 9.436, 8.878], [9.642, 7.14, 10.854], [8.302, 3.629, 6.498], [4.016, 10.771, 1.366], [10.48, 6.233, 5.056], [9.052, 4.487, 2.486], [6.974, 0.911, 3.804], [9.453, 1.365, 9.343], [4.796, 7.207, 0.724], [2.924, 1.676, 4.381]], "Lu": [[10.379, 1.583, 4.372], [8.099, 10.271, 6.26], [2.711, 1.658, 9.418], [1.333, 6.992, 1.521], [6.016, 6.639, 4.734], [4.215, 3.302, 1.267], [2.461, 7.163, 9.202]], "O": [[1.956, 6.165, 6.079], [6.135, 7.84, 2.844], [9.639, 8.166, 8.803], [4.078, 7.957, 5.113], [0.187, 8.718, 1.88], [5.812, 3.504, 9.075], [7.164, 11.166, 9.958], [2.046, 3.939, 1.675], [0.669, 2.538, 10.658], [0.958, 8.226, 4.625], [2.886, 9.297, 8.608], [8.984, 6.934, 3.283], [7.264, 1.727, 8.011], [11.125, 5.55, 0.605], [9.543, 8.426, 6.025], [4.713, 2.965, 3.282], [2.65, 6.07, 11.153], [3.052, 10.814, 6.226], [9.215, 4.081, 9.422], [5.369, 4.931, 11.166], [8.256, 8.841, 0.736], [1.991, 3.21, 7.798], [10.531, 2.849, 7.643], [10.855, 2.398, 2.453], [2.204, 3.868, 4.672], [3.23, 3.468, 10.431], [6.418, 2.717, 5.459], [7.005, 8.721, 7.372], [7.799, 9.84, 4.143], [4.886, 11.175, 3.527], [7.693, 2.439, 10.668], [3.635, 5.359, 8.348], [0.722, 5.34, 9.136], [0.785, 7.98, 10.512], [4.747, 0.953, 8.805], [2.788, 8.794, 0.948], [1.311, 0.666, 8.134], [10.773, 10.466, 10.099], [5.399, 1.729, 0.283], [8.137, 5.479, 0.581], [2.264, 0.21, 10.945], [8.625, 1.073, 5.402], [6.691, 4.997, 3.624], [7.616, 2.628, 2.3], [0.717, 11.088, 1.847], [0.284, 5.562, 3.17], [2.947, 1.593, 1.956], [9.843, 5.593, 7.234], [10.928, 10.501, 4.409], [2.744, 6.358, 3.178], [9.645, 3.76, 4.73], [9.473, 10.89, 7.773], [7.568, 6.094, 6.057], [5.818, 10.986, 6.067], [4.52, 7.508, 9.731], [2.588, 10.073, 3.578], [7.299, 0.088, 1.504], [0.533, 9.444, 7.244], [7.601, 6.299, 9.184], [5.59, 9.438, 0.104], [3.959, 2.527, 6.311], [4.718, 5.058, 5.447], [0.856, 1.607, 5.523]]}}, "structure_relaxed_by_dft": {"cubic_cell_side_angstrom": 11.193, "positions_angstrom": {"Al": [[2.484, 7.186, 4.761], [11.044, 9.227, 5.621], [10.444, 9.658, 8.532], [0.82, 2.077, 7.15], [7.203, 10.132, 0.174], [4.451, 4.516, 9.653], [1.829, 4.747, 3.251], [1.997, 10.339, 7.532], [0.836, 9.807, 3.197], [7.122, 1.718, 0.939], [6.272, 1.655, 9.666], [10.577, 4.512, 8.399], [5.566, 3.902, 4.426]], "Hf": [[1.007, 9.781, 0.183], [1.322, 4.518, 10.862], [1.109, 1.759, 1.246], [7.978, 8.501, 2.716], [8.294, 7.188, 7.51], [5.532, 1.539, 6.959], [7.395, 4.567, 10.197], [4.154, 9.914, 4.881], [3.047, 4.494, 6.554]], "La": [[5.251, 9.403, 8.853], [9.626, 7.108, 10.801], [8.295, 3.624, 6.504], [4.013, 10.75, 1.368], [10.455, 6.214, 5.07], [9.1, 4.5, 2.436], [6.934, 0.946, 3.796], [9.466, 1.355, 9.337], [4.784, 7.205, 0.74], [2.897, 1.644, 4.378]], "Lu": [[10.343, 1.602, 4.343], [8.079, 10.265, 6.238], [2.717, 1.666, 9.387], [1.31, 6.988, 1.557], [6.03, 6.64, 4.706], [4.258, 3.305, 1.291], [2.433, 7.144, 9.19]], "O": [[1.943, 6.162, 6.086], [6.125, 7.879, 2.823], [9.588, 8.172, 8.775], [4.072, 7.945, 5.104], [0.157, 8.727, 1.887], [5.797, 3.49, 9.093], [7.184, 11.163, 9.949], [2.054, 3.932, 1.671], [0.656, 2.546, 10.624], [0.974, 8.225, 4.61], [2.879, 9.285, 8.589], [8.936, 6.925, 3.296], [7.258, 1.738, 8.005], [11.081, 5.528, 0.626], [9.525, 8.412, 6.011], [4.743, 2.882, 3.316], [2.631, 6.071, 11.164], [3.042, 10.805, 6.211], [9.215, 4.089, 9.429], [5.356, 4.933, 11.174], [8.258, 8.81, 0.706], [1.965, 3.214, 7.789], [10.506, 2.848, 7.636], [10.887, 2.423, 2.431], [2.224, 3.859, 4.667], [3.227, 3.465, 10.436], [6.397, 2.737, 5.484], [6.944, 8.67, 7.303], [7.816, 9.859, 4.116], [4.895, 11.13, 3.508], [7.704, 2.442, 10.657], [3.628, 5.338, 8.345], [0.718, 5.354, 9.147], [0.758, 7.974, 10.502], [4.752, 0.937, 8.817], [2.767, 8.79, 0.945], [1.295, 0.661, 8.115], [10.762, 10.464, 10.088], [5.43, 1.725, 0.303], [8.107, 5.484, 0.571], [2.238, 0.231, 10.947], [8.589, 1.096, 5.404], [6.6, 4.991, 3.552], [7.706, 2.597, 2.291], [0.72, 11.084, 1.862], [0.3, 5.566, 3.177], [2.959, 1.593, 1.958], [9.841, 5.602, 7.256], [10.915, 10.5, 4.418], [2.763, 6.337, 3.18], [9.641, 3.78, 4.715], [9.465, 10.873, 7.759], [7.605, 6.041, 6.013], [5.799, 10.974, 6.053], [4.514, 7.484, 9.72], [2.588, 10.083, 3.58], [7.305, 0.064, 1.508], [0.526, 9.413, 7.244], [7.577, 6.256, 9.133], [5.592, 9.425, 0.083], [3.942, 2.522, 6.332], [4.712, 5.063, 5.468], [0.84, 1.635, 5.503]]}}, "run_times": ["melt and quench on the learned potential PET-MAD-S 1.6 (with VASP's single points, to correct its pressure), 6 runs (97 to 102 atoms): 5,426 to 6,473 s each on 4 vCPUs (AMD EPYC).", "r²SCAN+rVV10 relaxation in VASP, 6 runs (97 to 102 atoms): 920 to 6,415 s each on 16 vCPUs (AMD EPYC, Intel Xeon).", "r²SCAN response to a field in VASP, 4 runs (97 to 102 atoms): 1,838 to 2,781 s each on 16 vCPUs (AMD EPYC, Intel Xeon).", "r²SCAN+rVV10 force constants in VASP, 4 runs (97 to 102 atoms): 1,444 to 3,724 s each on 16 vCPUs (AMD EPYC).", "r²SCAN+rVV10 elastic constants in VASP, 6 runs (97 to 102 atoms): 2,029 to 3,920 s each on 16 vCPUs (AMD EPYC, Intel Xeon).", "HSE06 levels in VASP, 4 runs (97 to 102 atoms): 193 to 536 s each on 16 vCPUs (AMD EPYC).", "r²SCAN optical spectrum in VASP, 4 runs (97 to 102 atoms): 761 to 1,606 s each on 16 vCPUs (AMD EPYC)."]}